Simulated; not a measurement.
{"material": "amorphous SiO₂/largely crystalline HfO₂ with an oxide layer of 50% Ba and 50% Rb", "family": "dipole layers between amorphous silica and largely crystalline hafnia", "design": {"dopant": "Ba", "codopant": "Rb", "share": 50}, "added_cations_1e14_per_cm2": {"Ba": 3.63, "Rb": 3.63}, "method": "Learned potentials made this structure. NEP89 quenched the two films, and PET-MAD relaxed them, and then, with every mass set to 25 u, melted the middle of the stack at 5000 K, held it at 3200 K for 4.5 ps, cooled it to 1400 K in 9 ps and then to 100 K, and relaxed it. r²SCAN at 500 eV (PAW, Γ point, dipole correction) then relaxed it for up to 12 steps, towards 0.12 eV/Å. Atoms tagged 0 stayed where the potentials put them, and those tagged 2 moved as one body. The undoped stacks' and crystalline oxides' values were calculated beforehand in the DFT code, with the same PAW files. A threshold shift is the vacuum step of a blank, which is the same stack with a layer of HfO₂, less this stack's.", "check_against_measurements": "This method missed its check: for six elements, differences between mean shifts were 0.32 V off, where 0.25 was allowed and predicting no change gives 0.44. That supports a large change's direction, and not its size. The other quantities are unchecked. No measured shift was compared for Ba. No measured shift was compared for Rb.", "limits": "There is no silicon channel, gate metal or fixed charge, and the layer was put at the interface by hand. The potentials have no explicit long-range electrostatics. PET-MAD's energies favour large dipoles more than r²SCAN's do, so it probably exaggerates differences between layers. The slab's free faces can set its gap. The melt's height is fixed by an assumed volume for each oxide, which the added thickness mostly repeats.", "note": "This is one small glass. Its step scatters from glass to glass by 0.6 to 1.2 V, depending on the layer, so only the mean of many is a prediction. A state's shares are as the DFT code divides it among the atoms, and another division would give other shares.", "zero_of_the_shifts": "The blank only adds HfO₂ to HfO₂, which should shift nothing, yet its vacuum step lies 0.26 ± 0.05 V from that of the stack with no layer, for an unknown cause. So the zero of these shifts is unsure by about that much, and those from the blank were mostly more negative than the measured ones.", "threshold_shift_of_all_cells_V": {"mean": -1.64, "standard_error": 0.106, "cells": 126, "mean_from_the_stack_with_no_layer": -1.378}, "r2SCAN": {"vacuum_step_hafnia_less_silica_eV": 0.432, "slab_gap_eV": 3.571, "highest_filled_state_shares": {"O": 0.95, "Si": 0.0, "Hf": 0.05, "Ba": 0.0, "Rb": 0.0}, "lowest_empty_state_shares": {"O": 0.67, "Si": 0.31, "Hf": 0.0, "Ba": 0.01, "Rb": 0.01}, "threshold_shift_V": -2.435, "largest_force_left_eV_per_angstrom": 0.076, "dopants": {"Ba": {"effective_coordination_number": 4.72, "oxygen_bond_angstrom": 2.652, "share_of_its_oxygens_on_Si": 0.74, "share_of_its_oxygens_on_Hf": 0.42}, "Rb": {"effective_coordination_number": 5.8, "oxygen_bond_angstrom": 2.849, "share_of_its_oxygens_on_Si": 0.52, "share_of_its_oxygens_on_Hf": 0.48}}, "Si_O_Si_bridges": 43, "oxygens_on_one_Si": 10, "O_O_bonds": 0}, "structure_from_the_learned_potentials": {"cell_angstrom": [10.5, 10.5, 30.0], "elements": "O O Si O Si Si Si O O O O Si O O O O O O O Si O Si O Si O Si Si O O Si O Si O O O O O Si O O Si O Si Si O O Si O O O O Si Si O O O Si O Si O O O O O O O O Si O Si Si O Hf O O Hf O Hf O O Hf O Hf O O O O O Hf Hf O O Hf O O O O Hf O O Hf O O O O O O O Hf Hf O O O O Hf O Hf O Hf Hf O O Hf Hf Hf O O Hf O O Hf O Hf O O O O Hf O Hf O O O O O Ba Rb O O Ba Rb Rb O Ba Ba Rb O O", "tags": "01110001101101101001010101101101101111000100010111111011000110001001110122111111122221211221121121211211112212212122222112221121222221112211212111111111111111", "positions_angstrom": [[1.367, 3.552, 9.12], [0.603, 4.303, 11.461], [6.874, 4.839, 9.67], [4.875, 4.787, 12.703], [2.68, 0.043, 7.325], [1.785, 3.06, 7.624], [7.221, 2.867, 6.009], [3.26, 9.571, 15.389], [8.896, 9.167, 11.01], [1.906, 1.447, 7.557], [6.385, 9.302, 11.479], [4.953, 8.818, 11.998], [5.672, 4.278, 8.712], [0.722, 9.044, 14.906], [4.93, 1.147, 15.103], [3.459, 10.0, 8.671], [3.7, 4.664, 15.404], [0.466, 3.497, 6.699], [2.461, 7.602, 8.651], [2.674, 3.738, 14.601], [6.526, 1.433, 5.608], [1.727, 10.217, 15.317], [8.234, 2.994, 7.361], [7.567, 10.011, 10.626], [9.153, 5.465, 6.631], [4.684, 10.143, 14.684], [7.028, 2.443, 11.631], [6.089, 9.77, 6.842], [7.605, 1.07, 10.952], [5.911, 5.967, 12.375], [8.081, 5.749, 8.949], [0.053, 9.264, 11.009], [1.772, 1.947, 11.378], [5.876, 3.805, 6.222], [1.77, 0.706, 13.962], [0.731, 8.034, 11.721], [6.301, 5.92, 10.789], [1.731, 3.412, 10.674], [10.291, 7.312, 7.944], [7.688, 7.738, 7.419], [4.943, 3.433, 7.532], [0.076, 2.485, 13.295], [8.811, 6.591, 7.752], [9.366, 3.856, 6.479], [3.839, 0.305, 6.177], [3.865, 8.519, 10.815], [5.399, 0.698, 6.574], [3.238, 3.957, 10.893], [7.475, 2.585, 13.126], [5.121, 7.346, 12.695], [5.912, 9.19, 15.049], [0.245, 4.081, 13.044], [8.412, 5.763, 14.47], [5.242, 8.067, 8.632], [7.505, 3.649, 10.569], [1.536, 4.682, 13.853], [3.756, 8.474, 9.203], [8.5, 3.417, 5.089], [6.584, 8.789, 8.009], [5.355, 2.454, 11.524], [9.536, 4.989, 13.494], [1.533, 9.385, 7.028], [3.312, 3.668, 7.322], [7.314, 9.8, 9.058], [3.382, 2.907, 13.37], [0.505, 9.265, 9.421], [5.182, 1.82, 7.764], [1.011, 1.268, 12.665], [8.78, 7.28, 14.7], [4.219, 3.441, 12.082], [1.046, 8.33, 8.207], [0.178, 0.12, 11.915], [8.47, 9.582, 23.376], [4.972, 0.517, 24.904], [1.299, 4.034, 21.218], [3.18, 8.364, 20.672], [3.125, 4.376, 19.508], [3.031, 3.83, 17.391], [8.564, 9.417, 21.198], [5.046, 9.106, 21.237], [10.189, 2.609, 20.706], [10.217, 5.45, 23.095], [1.465, 4.33, 23.38], [3.22, 0.194, 23.092], [3.218, 5.441, 23.086], [7.1, 9.324, 19.03], [10.22, 0.199, 23.084], [6.9, 4.0, 19.35], [1.199, 5.328, 19.599], [6.719, 6.917, 24.477], [1.467, 0.516, 24.905], [2.796, 2.075, 18.498], [3.185, 2.686, 20.68], [1.465, 2.958, 24.855], [8.373, 0.657, 17.118], [10.276, 1.529, 18.935], [4.964, 2.959, 24.858], [8.413, 5.432, 19.892], [3.217, 2.915, 22.898], [10.018, 4.078, 19.301], [6.648, 2.694, 20.834], [8.466, 5.769, 24.911], [1.391, 9.353, 21.313], [1.542, 1.522, 20.716], [4.122, 6.941, 19.638], [10.34, 9.403, 19.068], [10.218, 8.172, 22.898], [6.718, 8.171, 22.894], [6.882, 8.265, 20.695], [10.219, 6.92, 24.483], [4.969, 5.768, 24.9], [10.021, 6.58, 19.286], [10.22, 2.923, 22.897], [8.505, 4.014, 21.345], [3.219, 6.914, 24.473], [3.219, 8.167, 22.89], [10.22, 1.666, 24.478], [6.72, 0.198, 23.087], [6.72, 1.664, 24.482], [1.53, 0.411, 18.812], [8.254, 1.549, 20.424], [8.47, 0.516, 24.904], [1.468, 9.581, 23.376], [3.219, 1.664, 24.483], [10.275, 8.128, 20.755], [5.026, 4.194, 21.263], [8.468, 8.211, 24.85], [5.107, 5.236, 19.49], [4.968, 8.209, 24.848], [8.471, 2.958, 24.852], [4.968, 4.326, 23.38], [6.72, 5.445, 23.088], [8.469, 4.333, 23.382], [1.979, 2.901, 15.784], [8.212, 4.815, 15.74], [6.723, 6.563, 19.458], [1.471, 8.21, 24.849], [4.97, 9.58, 23.376], [1.552, 5.112, 17.614], [8.672, 0.085, 18.97], [1.471, 5.768, 24.906], [2.932, 9.559, 19.098], [6.714, 2.919, 22.901], [1.578, 6.95, 20.679], [4.89, 4.514, 17.644], [8.341, 9.815, 14.774], [9.19, 6.421, 11.29], [8.491, 6.905, 21.22], [7.109, 5.737, 13.408], [6.098, 3.338, 15.162], [5.11, 0.356, 17.922], [5.458, 7.243, 16.776], [1.32, 0.358, 16.75], [2.182, 7.457, 13.565], [9.934, 2.859, 16.754], [10.471, 7.408, 16.857], [4.946, 1.741, 20.438], [4.287, 9.812, 13.056]]}, "structure_after_r2SCAN": {"cell_angstrom": [10.5, 10.5, 30.0], "elements": "O O Si O Si Si Si O O O O Si O O O O O O O Si O Si O Si O Si Si O O Si O Si O O O O O Si O O Si O Si Si O O Si O O O O Si Si O O O Si O Si O O O O O O O O Si O Si Si O Hf O O Hf O Hf O O Hf O Hf O O O O O Hf Hf O O Hf O O O O Hf O O Hf O O O O O O O Hf Hf O O O O Hf O Hf O Hf Hf O O Hf Hf Hf O O Hf O O Hf O Hf O O O O Hf O Hf O O O O O Ba Rb O O Ba Rb Rb O Ba Ba Rb O O", "tags": "01110001101101101001010101101101101111000100010111111011000110001001110122111111122221211221121121211211112212212122222112221121222221112211212111111111111111", "positions_angstrom": [[1.367, 3.552, 9.12], [0.68, 4.252, 11.488], [6.908, 4.789, 9.66], [5.003, 4.655, 12.713], [2.68, 0.043, 7.325], [1.785, 3.06, 7.624], [7.221, 2.867, 6.009], [3.385, 9.44, 15.278], [8.937, 9.079, 10.987], [1.906, 1.447, 7.557], [6.454, 9.102, 11.42], [5.009, 8.71, 11.972], [5.672, 4.278, 8.712], [0.851, 8.948, 14.771], [5.053, 1.034, 15.061], [3.459, 10.0, 8.671], [3.841, 4.501, 15.337], [0.466, 3.497, 6.699], [2.461, 7.602, 8.651], [2.787, 3.592, 14.566], [6.526, 1.433, 5.608], [1.863, 10.102, 15.23], [8.234, 2.994, 7.361], [7.603, 9.918, 10.633], [9.153, 5.465, 6.631], [4.818, 10.032, 14.624], [7.083, 2.398, 11.559], [6.089, 9.77, 6.842], [7.644, 0.959, 11.02], [5.993, 5.881, 12.425], [8.081, 5.749, 8.949], [0.086, 9.195, 11.011], [1.783, 1.876, 11.311], [5.876, 3.805, 6.222], [1.879, 0.625, 13.893], [0.769, 7.936, 11.664], [6.396, 5.819, 10.839], [1.78, 3.366, 10.668], [10.291, 7.312, 7.944], [7.688, 7.738, 7.419], [4.943, 3.433, 7.532], [0.136, 2.395, 13.278], [8.811, 6.591, 7.752], [9.366, 3.856, 6.479], [3.839, 0.305, 6.177], [3.876, 8.477, 10.808], [5.399, 0.698, 6.574], [3.297, 3.901, 10.872], [7.542, 2.692, 13.021], [5.113, 7.227, 12.662], [6.047, 9.068, 14.955], [0.315, 3.993, 13.066], [8.528, 5.66, 14.52], [5.242, 8.067, 8.632], [7.569, 3.53, 10.422], [1.612, 4.555, 13.888], [3.756, 8.474, 9.203], [8.5, 3.417, 5.089], [6.584, 8.789, 8.009], [5.416, 2.383, 11.422], [9.619, 4.931, 13.479], [1.533, 9.385, 7.028], [3.312, 3.668, 7.322], [7.314, 9.8, 9.058], [3.441, 2.791, 13.286], [0.505, 9.265, 9.421], [5.182, 1.82, 7.764], [1.074, 1.189, 12.631], [8.953, 7.142, 14.844], [4.302, 3.359, 12.041], [1.046, 8.33, 8.207], [0.214, 0.038, 11.917], [8.739, 9.309, 23.266], [5.241, 0.245, 24.794], [1.569, 3.772, 21.116], [3.449, 8.105, 20.546], [3.382, 4.118, 19.408], [3.259, 3.58, 17.321], [8.83, 9.164, 21.067], [5.309, 8.834, 21.113], [10.442, 2.361, 20.628], [10.486, 5.177, 22.985], [1.734, 4.058, 23.27], [3.489, -0.079, 22.982], [3.487, 5.169, 22.976], [7.356, 9.036, 18.907], [10.489, -0.074, 22.974], [7.161, 3.747, 19.228], [1.459, 5.077, 19.517], [6.989, 6.645, 24.367], [1.737, 0.243, 24.795], [3.038, 1.818, 18.416], [3.446, 2.431, 20.59], [1.734, 2.685, 24.745], [8.573, 0.446, 17.093], [10.514, 1.263, 18.883], [5.234, 2.687, 24.748], [8.669, 5.187, 19.789], [3.486, 2.643, 22.788], [10.284, 3.823, 19.209], [6.902, 2.454, 20.732], [8.736, 5.497, 24.801], [1.657, 9.108, 21.172], [1.806, 1.265, 20.634], [4.354, 6.677, 19.492], [10.592, 9.15, 18.959], [10.487, 7.9, 22.788], [6.988, 7.898, 22.784], [7.142, 8.002, 20.595], [10.488, 6.647, 24.373], [5.238, 5.496, 24.79], [10.281, 6.331, 19.176], [10.489, 2.65, 22.787], [8.762, 3.76, 21.23], [3.489, 6.642, 24.363], [3.488, 7.894, 22.78], [10.489, 1.393, 24.368], [6.99, -0.074, 22.977], [6.989, 1.391, 24.372], [1.769, 0.15, 18.776], [8.494, 1.294, 20.354], [8.739, 0.244, 24.794], [1.738, 9.308, 23.266], [3.488, 1.392, 24.373], [10.54, 7.871, 20.645], [5.292, 3.945, 21.148], [8.737, 7.939, 24.74], [5.359, 4.974, 19.373], [5.237, 7.937, 24.738], [8.74, 2.685, 24.742], [5.237, 4.054, 23.27], [6.989, 5.173, 22.978], [8.738, 4.06, 23.272], [2.139, 2.706, 15.73], [8.325, 4.652, 15.734], [6.961, 6.306, 19.386], [1.74, 7.937, 24.739], [5.239, 9.308, 23.266], [1.806, 4.89, 17.536], [8.915, -0.176, 18.933], [1.74, 5.496, 24.796], [3.182, 9.282, 18.952], [6.983, 2.647, 22.791], [1.839, 6.699, 20.578], [5.13, 4.258, 17.529], [8.549, 9.627, 14.834], [9.24, 6.323, 11.29], [8.758, 6.647, 21.116], [7.199, 5.771, 13.466], [6.234, 3.226, 15.158], [5.366, 0.14, 17.857], [5.816, 7.134, 16.798], [1.472, 0.176, 16.686], [2.266, 7.331, 13.499], [10.118, 2.637, 16.762], [10.949, 7.261, 16.821], [5.206, 1.49, 20.339], [4.421, 9.779, 12.99]]}, "run_times": ["melt and quench of 2 cells with the learned potential PET-MAD, 64 runs (158 atoms): 2,030 to 7,822 s each on 4 vCPUs (AMD EPYC, Intel Xeon).", "r²SCAN relaxation, 126 runs (158 atoms): 132 to 1,208 s each on 16 vCPUs (AMD EPYC, Intel Xeon).", "HSE06 single point, 4 runs (158 atoms): 403 to 913 s each on 16 vCPUs (AMD EPYC, Intel Xeon)."]}